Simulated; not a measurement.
{"formula": "CaZrGeO5", "space_group": "P-1", "property": "surface energy and band edges", "of": {"face": "(1 0 -2)", "termination": "O, with O at 0.24 Å and O at 0.39 Å beneath it as cut"}, "method": {"name": "r²SCAN on a slab, with HSE06 for the band edges that are marked so", "program": "dft", "known_error": "In our tests on ten faces, ionisation energies were on average 0.4 eV off in HSE06 and 0.8 in r²SCAN, and up to 1.1 and 1.7 too low (MgO), and seven faces' affinities 0.3 and 0.4 eV off on average, and up to 0.9 and 1.2; the surface energy is untested."}, "notes": ["The band edges are the crystal's own, and leave out the face's states in the gap.", "The cut breaks 3.2 Ca–O (2.69 Å), 3.2 Ge–O (1.77 Å) and 3.2 Zr–O (2.04 Å) bonds per nm², besides 3.2 Ca–O (3.14 Å) contacts, for the two new faces together.", "The slab is bare and stoichiometric. A learned potential (PET-OMat) chose its cut and starting positions, from which r²SCAN relaxed it, with its middle held. A reconstruction may have been missed.", "The remaining notes are on the crystal's structure and ground state.", "The gap in r²SCAN is typically 20 to 30% too narrow, by our tests."], "caution": "Some of these results are doubtful; see the notes after them.", "structure": {"cell": {"a": 5.579, "b": 5.79, "c": 7.469, "alpha": 104.42, "beta": 101.78, "gamma": 107.29}, "sites": [["Ca", "2i", 0.3462, 0.6811, 0.2052], ["Zr", "1a", 0, 0, 0], ["Zr", "1b", 0, 0, 0.5], ["Ge", "2i", 0.3148, 0.6747, 0.7508], ["O", "2i", 0.0734, 0.6627, 0.8728], ["O", "2i", 0.1028, 0.9303, 0.2509], ["O", "2i", 0.2829, 0.3748, 0.6045], ["O", "2i", 0.3112, 0.891, 0.6251], ["O", "2i", 0.3975, 0.2459, 0.0567]], "relaxed_in": "r²SCAN", "starting_structure": "a calculated one from the Materials Project", "slab": {"atoms": 96, "thickness_A": 20.2, "surface_cell": {"a": 5.79, "b": 10.95, "gamma": 86.8}}}, "values": {"surface_energy_J_per_m2": 1.02, "ionisation_energy_eV": 8.12, "electron_affinity_eV": 3.59, "ionisation_energy_hse06_eV": 8.94, "electron_affinity_hse06_eV": 3.27, "gap_at_face_eV": 3.1, "filled_surface_states_above_valence_top_eV": 1.43, "tensile_surface_stress_averaged_over_directions_N_per_m": 1.5, "outer_atoms_move_out_from_slab_middle_A": {"O": 0.16}}, "ground_state": {"method": "r²SCAN", "program": "dft", "energy_above_hull_meV_per_atom": 10, "magnetic_order": "none"}, "notes_on_the_results": {"notes": ["Relaxing forms new Ge–O bonds of 1.82 Å in place of severed ones.", "It moves Ge atoms by up to 1.0 Å, so the values are of a face that has rearranged, and may no longer end as it was cut.", "The surface energy isn't converged with thickness: a thinner slab gives 1.11 J/m².", "The face's states suggest that broken Ge–O bonds are left dangling, and a face that rebonds can have a far lower energy and other band edges.", "Another cut of this face gives 1.2 J/m²."]}, "run_times": {"this_property": ["The learned potential PET-OMat, first guess at the structure, which DFT may not use (16 atoms): 10 s on 4 vCPUs (AMD EPYC).", "The learned potential PET-OMat, screening and relaxations of candidate slabs, 3 runs (at most 128 atoms): from 2.5 min (1 face) to 14 min (18 faces) on 16 vCPUs, summing to 20 min.", "r²SCAN relaxation in a fixed cell, 10 runs (cell with vacuum): from 25 s (64 atoms, 6 k-points, 6 steps) to 2.2 min (64 atoms, 9 k-points, 13 steps) on 16 vCPUs (Intel Xeon), summing to 9.5 min.", "r²SCAN single point, 4 runs: from 10 s (16 atoms, 72 k-points) to 70 s (64 atoms, 9 k-points, cell with vacuum) on 4 vCPUs, summing to 1.9 min.", "r²SCAN single point, 14 runs (cell with vacuum): from 14 s (64 atoms, 4 k-points) to 76 s (96 atoms, 8 k-points) on 16 vCPUs (Intel Xeon), summing to 9.0 min.", "r²SCAN single point with band energies, 5 runs (cell with vacuum): from 93 s (64 atoms, 12 k-points, bands at 29 k-points) to 3.5 min (96 atoms, 8 k-points, bands at 22 k-points) on 16 vCPUs (Intel Xeon), summing to 13 min.", "r²SCAN single point with band energies, 2 runs (16 atoms, bands at 1 k-point): 10 s (36 k-points) and 12 s (45 k-points) on 4 vCPUs (Intel Xeon).", "HSE06 single point with band energies (16 atoms, 36 k-points, bands at 2 k-points): 23 s on 16 vCPUs (Intel Xeon).", "HSE06 single point, 4 runs (cell with vacuum): from 93 s (48 atoms, 6 k-points) to 3.5 min (64 atoms, 6 k-points) on 16 vCPUs (Intel Xeon), summing to 11 min.", "Together these used 17 vCPU-hours.", "These runs were for 5 cuts of its faces together."]}}